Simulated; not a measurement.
{"material": "amorphous W₇₆Al₁₈Nb₆", "nominal_atomic_percent": {"Al": 18.0, "Nb": 6.0, "W": 76.0}, "how_its_cells_were_made": "The learned potential PET-MAD-S 1.6 cooled 6 melts of about 100 atoms (starting temperature 3200 to 3700 K) at 37 to 110 K/ps, with its pressure corrected to DFT's, to 45% of their starting temperature, and then to 300 K in a few ps. VASP, in r²SCAN at one k-point, without spin, then relaxed each glass's atoms and volume at 0 K. So fast a quench leaves more disorder than a real glass has, and the composition may really crystallise or unmix.", "cell": "Number 1 of 6. One cell's values scatter about the glass's.", "atoms_in_the_cell": {"Al": 18, "Nb": 6, "W": 76}, "structure": {"method": "A learned potential's quench, relaxed in r²SCAN by VASP.", "cubic_cell_side_angstrom": 11.769, "positions_angstrom": {"Al": [[2.37, 9.82, 10.76], [3.34, 7.01, 11.68], [11.04, 1.51, 10.91], [4.3, 1.66, 1.66], [10.13, 0.19, 4.47], [3.24, 1.04, 9.39], [11.36, 0.26, 2.02], [6.18, 8.52, 8.42], [7.43, 7.79, 10.63], [10.95, 6.66, 2.53], [4.77, 3.54, 8.39], [0.43, 3.03, 1.05], [3.34, 10.97, 3.54], [1.2, 7.13, 10.16], [3.96, 8.53, 3.97], [9.79, 3.96, 7.21], [1.95, 9.67, 7.94], [1.25, 7.29, 7.31]], "Nb": [[5.58, 3.72, 5.58], [7.96, 5.4, 11.67], [4.48, 10.59, 8.56], [10.38, 4.93, 4.64], [7.27, 11.14, 7.53], [2.09, 2.83, 7.82]], "W": [[10.07, 9.44, 6.33], [5.0, 8.93, 10.82], [11.51, 9.01, 9.21], [8.7, 7.41, 1.36], [3.26, 5.39, 7.08], [0.95, 0.07, 9.15], [5.84, 1.14, 9.38], [9.83, 3.87, 10.0], [5.81, 11.39, 2.72], [10.48, 4.83, 0.57], [11.28, 9.59, 3.78], [8.08, 10.17, 4.67], [3.64, 7.62, 9.01], [10.29, 2.51, 2.84], [8.75, 4.76, 2.67], [0.7, 4.77, 6.31], [4.13, 3.93, 3.33], [8.66, 2.82, 4.91], [9.33, 1.03, 6.84], [7.41, 8.04, 6.22], [8.86, 8.7, 8.62], [8.17, 5.87, 8.71], [1.94, 2.02, 2.8], [5.77, 4.04, 1.0], [6.96, 9.89, 0.86], [10.18, 6.7, 7.05], [2.91, 3.97, 0.94], [11.48, 2.35, 5.39], [1.62, 7.83, 2.64], [8.69, 2.71, 0.55], [7.2, 10.55, 10.11], [6.95, 3.46, 10.12], [11.68, 8.19, 0.48], [4.33, 1.36, 4.33], [9.46, 9.32, 11.26], [2.56, 6.41, 4.85], [11.25, 2.07, 8.32], [6.52, 8.5, 3.18], [9.15, 0.04, 0.1], [6.59, 2.56, 3.0], [9.22, 9.84, 2.23], [4.92, 1.26, 6.93], [4.09, 9.22, 1.48], [1.65, 10.33, 1.75], [3.89, 6.37, 2.43], [11.75, 5.18, 8.83], [11.77, 11.41, 6.69], [1.23, 3.12, 10.31], [11.69, 10.76, 11.49], [5.31, 10.45, 5.52], [5.91, 7.18, 0.91], [4.33, 2.79, 10.92], [7.28, 2.82, 7.44], [5.43, 5.64, 10.46], [1.98, 0.97, 0.14], [2.86, 5.1, 9.76], [6.96, 0.85, 5.15], [5.37, 6.66, 5.14], [8.27, 0.56, 2.61], [2.92, 11.49, 6.35], [11.75, 7.21, 4.94], [1.06, 4.69, 3.24], [7.93, 5.39, 5.9], [3.87, 8.34, 6.57], [9.01, 7.49, 4.22], [2.51, 3.02, 5.23], [1.09, 0.24, 4.4], [10.07, 11.19, 9.05], [10.11, 6.84, 10.38], [5.67, 5.93, 7.76], [1.14, 5.85, 0.69], [8.56, 1.45, 9.61], [4.48, 11.55, 11.5], [6.48, 5.63, 3.06], [1.69, 9.27, 5.2], [6.6, 1.18, 0.28]]}}, "density": {"method": "The volume that VASP's r²SCAN gave after the learned potential's quench.", "known_error": "Against 31 measured amorphous metals it was 3% high on average, and its root-mean-square error in a change was 9%.", "g_per_cm3": 15.3}, "resistivity": {"method": "Calculated by the Kubo–Greenwood formula, in r²SCAN without spin, by our plane-wave PAW DFT code, at 500 eV on a shifted 3×3×3 mesh. The formula's delta function is broadened to a half-width of 0.1 eV at 1/e of its height. The conductivity is averaged over the axes. The structure is VASP's relaxed one, with no thermal motion, so the temperature enters only by the Fermi function. Spin–orbit coupling, localisation beyond the cell, and a real sample's impurities, voids and surfaces are left out.", "known_error": "It narrowly missed our bar on 93 measured amorphous metals with under 40% of Mn, Fe and Co. It was about 10% low on average, and the root-mean-square error of the logarithm was 26% (32% among films), against 53% for one constant. By a split made afterwards, the 71 that are based on transition metals give 21% against 28%, with 83% of clearly different pairs in the right order, where our bar is 85%. All ten that measure over 300 µΩ cm came out at 0.4 to 0.7 of that. Only one of the 93 held nitrogen, and none was a boride or phosphide of an early transition metal.", "at_300_k_microohm_cm": 161.0, "at_other_broadenings_microohm_cm": {"0.05 eV": 171.0, "0.2 eV": 159.0, "0.4 eV": 152.0}, "notes_on_the_results": {"cautions": ["Among the checked alloys that were calculated at 100 to 200 µΩ cm, one constant did as well as this method (22%), so a small difference from another such alloy may not be real."]}}, "density_of_states": {"method": "Our sums over the same levels, in r²SCAN without spin, by our plane-wave PAW DFT code, each broadened by exp(−x²/s²) with s = 0.15 eV, and counting both spins.", "known_error": "It wasn't checked against measurements. A measured Sommerfeld coefficient is larger than the bare one, by the electrons' coupling to vibrations and spins.", "at_the_fermi_level_per_ev_and_atom": 0.61}, "run_times": ["r²SCAN ground state and Kubo–Greenwood sums in our DFT code (100 atoms): 231 s on 16 vCPUs (AMD EPYC)."]}